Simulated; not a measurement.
{"formula": "Ti3RuO8", "space_group": "Immm", "property": "lattice thermal conductivity", "of": {"temperature_K": 300}, "method": {"name": "harmonic phonons by finite displacements in r²SCAN", "program": "Our DFT code for the forces and phonopy 4.13 for the interpolation, with our own scripts for the force constants and sums", "known_error": "In our tests of r²SCAN, 11 of 136 crystals with a measured structure had an imaginary mode, and in 7 crystals whose lowest mode was at 20i to 73i cm⁻¹, VASP's lay within 9 cm⁻¹ of it."}, "notes": ["The electrons are smeared by 0.15 eV, which weakens any anomaly that comes from the Fermi surface.", "The k-points can move a metal's low modes far: in our tests a denser mesh raised one by half in one metal, and made a large imaginary one real in another.", "The spectrum is that of this magnetic state, and weak moments that the real metal lacks could hide an instability.", "Wavevectors q are in the reciprocal axes of the conventional cell.", "The remaining notes are on the crystal's structure and ground state.", "Without a U, r²SCAN can turn an insulating oxide or halide with moments into a metal.", "r²SCAN can give a metal moments that are too large, or that the real one lacks, and can choose the wrong order."], "caution": "Some of these results are doubtful; see the notes after them.", "values": {"conductivity_W_per_m_K": null}, "structure": {"cell": {"a": 5.95, "b": 6.478, "c": 6.536}, "sites": [["Ti", "2a", 0, 0, 0], ["Ti", "4f", 0.2461, 0.5, 0], ["Ru", "2b", 0, 0.5, 0.5], ["O", "4g", 0, 0.3064, 0], ["O", "4h", 0, 0.1983, 0.5], ["O", "8m", 0.2426, 0, 0.1994]], "relaxed_in": "r²SCAN", "starting_structure": "an ordered model of a disordered alloy, made by putting other elements into a structure from the Materials Project or the Crystallography Open Database and relaxing it with the learned potential PET-OMat"}, "ground_state": {"method": "r²SCAN", "program": "our DFT code", "energy_above_hull_meV_per_atom": 46, "magnetic_order": "antiferromagnetic"}, "notes_on_the_results": {"notes": ["No conductivity was calculated, since the Boltzmann equation needs every phonon to be real.", "The imaginary modes weren't calculated again with more k-points, although too few can make one where the bands are steep.", "There are imaginary modes at 3 of the 5 wavevectors that were calculated. The lowest calculated mode is 92i cm⁻¹ at q = (0, 1/2, 1/2). It has 93% of its kinetic energy on Ti. Ti moves furthest. So in r²SCAN the crystal would distort at 0 K, but that functional can invent such a mode in a magnetic metal. In our test it gave a stable ferromagnet (hcp Co) a mode of about 250i cm⁻¹ in two codes, where PBEsol has a real one at 266 cm⁻¹.", "The remaining notes are on the crystal's structure and ground state.", "The ground state leaves out spin–orbit coupling, which is strong on Ru, and can change or remove the moments, and with them the order and any gap."]}, "run_times": {"this_property": ["Our DFT code, r²SCAN single point, 56 runs (spin-polarised): from 17 s (24 atoms, 256 k-points) to 2.5 min (48 atoms, 128 k-points) on 16 vCPUs (AMD EPYC), summing to 93 min.", "phonopy, phonon spectrum and thermal properties from given force constants (12 atoms): 3 s on 4 vCPUs (AMD EPYC).", "phonopy, phonon density of states from given force constants (12 atoms): 3 s on 4 vCPUs (AMD EPYC).", "Together these used 25 vCPU-hours."]}}